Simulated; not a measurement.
{"step": "IrO(EtCp)* → IrO* + (EtCp)*", "abbreviations": {"EtCp": "ethylcyclopentadienyl, C7H9"}, "face": "Ir(100)", "about": "Part of a network of reactions for the thermal atomic layer deposition of Ir on itself. The slab was cut from the crystal at rev-vdW-DF2's lattice (a = 3.859 Å), and is 7.7 Å thick, with its lowest 60% of atoms held. In rev-vdW-DF2 its surface energy is 22% above that of the lowest face that was tried, (111). In rev-vdW-DF2's tests of this slab with Cl, CO and an adatom, a finer k-mesh than the energies' moved an energy of adsorption by up to 0.009 eV (0.5%), a wider cell (where the site was the same) by 0.02 eV (0.9%), and more held layers by 0.06 eV (3.3%), where the percentages are of those energies' mean size. This face is as it was cut. A real clean Ir(100) takes on a denser, nearly hexagonal top layer, which many adsorbates undo, and which wasn't calculated.", "method": "Plane-wave PAW DFT in our DFT code. rev-vdW-DF2 made the structures and vibrations, from starts that learned potentials proposed, and r²SCAN+rVV10, optB88-vdW and RPBE are single points on those structures. optB88-vdW is close kin to rev-vdW-DF2, so their agreement shows little, and RPBE has no dispersion, so it binds large fragments too weakly. A star marks what is adsorbed. Each fragment is alone in its cell on a clean face, where a film that grows is crowded and rough. Energies are electronic, with no zero-point energy unless they say so. The slab is Ir80, with its lowest 48 atoms held, in a cell of 1.19 nm² by 25 Å, with a dipole correction. Its k-mesh is 2×2 shifted for structures and 3×3 shifted for energies, which are extrapolated from a Gaussian smearing of 0.2 eV. Each energy had a search for lower electronic states. rev-vdW-DF2's also tested for a magnet, and the other methods have spin only where it found one. Wavenumbers are with the slab held still, so by the reduced mass the stretch of a bond to one of its atoms is too low, by up to about half where that atom is much the lighter. Reactants and products are each at their lowest found, and apart, from runs that aren't among those timed here. Atoms count as bonded within 1.22 times the sum of their covalent radii plus 0.1 Å, and hollows of different stacking aren't told apart.", "search": "The learned potential PET-MAD began 32 scans, and refined the lowest, which it also tried at 24 other places. Another learned potential climbed from 32 copies of the lowest tops. A second search began from a low pose of IrO(EtCp)* that DFT had relaxed. DFT tried 2 of the lowest paths, and a lower one may exist. Moves between sites and conformers are taken to be faster than the step. One calculator jumped between all these structures, which is the likely cause of any warning on its trajectory's energy.", "known_errors": ["Against 15 barriers of small molecules on Ru, Rh, Ir and NiAl, derived from measurements (three are those of functionals that match molecular beams, one of them RPBE), the mean absolute error was 0.41 eV (46% of the mean size) in rev-vdW-DF2, 0.50 (55%) in r²SCAN+rVV10, 0.35 (39%) in optB88-vdW and 0.16 (18%) in RPBE. On average rev-vdW-DF2 put the 7 from the gas 0.56 eV (77%) too low, the 5 splittings on the surface 0.29 eV (31%) too low and the 3 recombinations 0.28 eV (22%) too high. In rev-vdW-DF2, 29 differences between them of over 0.2 eV (0.87 on average) were 58% off, and 86% had the right sign. So rev-vdW-DF2 missed our pass mark (0.2 eV and 25%, with differences under 50% off and 85% right in sign). RPBE met it. Trends between faces are barely tested. No measured case had a halogen, a precursor or a large ligand, or was on Mo or a silicide.", "In all 26 whole reactions that were checked against tabulated enthalpies (of metal halides, carbonyls and RuO₄), all four methods put the way from the gaseous precursor to the film too far uphill, by a mean 1.6 to 1.9 eV a molecule (47% to 57% of the mean size). Their spread doesn't show this error, and how it's shared among the steps is unknown.", "A random 162 steps were searched again on PET-MAD alone, about three times as hard and from another seed. In rev-vdW-DF2 its top was over 0.1 eV lower (about 14% of a typical barrier) in 24, and that much higher in 11. Only 10 of the lower ones were converged saddles that lead to the products, and those were at most 0.5 eV lower.", "As a test of the program alone, VASP made r²SCAN+rVV10 single points on the same structures for 1099 steps of smaller fragments without spin. Its barriers differed from our DFT code's by a mean 0.004 eV (0.6% of their mean size), and by at most 0.03."], "outcome": "The top is a saddle that was converged on DFT's forces, with a negative curvature along its mode. DFT relaxations from its two sides gave the structures before and after it. Those could stop at 0.05 eV/Å, so either may be a shelf and no true minimum.", "top_above_the_reactants_eV": {"optB88-vdW": 0.32, "RPBE": 0.23}, "reaction_energy_eV": {"rev-vdW-DF2": -1.33, "r²SCAN+rVV10": -1.43, "optB88-vdW": -1.33, "RPBE": -1.59, "range": "0.26 eV, 18% of their mean size (0.10 eV without RPBE)", "signs": "agree"}, "rates": {"about": "By transition-state theory, at kT/h over the highest in free energy of the top and the two sides, with no tunnelling, diffusion or count of equivalent paths. Where two fragments meet, a constant is per site, and is to be multiplied by both coverages. The adsorbate's atoms vibrate harmonically on a rigid slab, with imaginary modes and those under 50 cm⁻¹ raised to that, which understates the entropy of what is loosely bound.", "°C": [200, 300, 400], "forward": {"rev-vdW-DF2_zero_point_change_to_the_top_eV": -0.01, "rev-vdW-DF2_prefactor_over_the_top_at_300_°C_per_s": "3.6e+13", "log10_rate_constant_per_s": {"rev-vdW-DF2": [9.0, 9.9, 10.5], "r²SCAN+rVV10": [9.0, 9.9, 10.5], "optB88-vdW": [10.2, 10.8, 11.3], "RPBE": [11.2, 11.6, 12.0], "range": [2.2, 1.7, 1.5], "range_without_RPBE": [1.2, 0.9, 0.8]}}, "backward": {"rev-vdW-DF2_zero_point_change_to_the_top_eV": -0.02, "rev-vdW-DF2_prefactor_over_the_top_at_300_°C_per_s": "6.6e+12", "log10_rate_constant_per_s": {"rev-vdW-DF2": [-5.7, -2.5, -0.2], "r²SCAN+rVV10": [-6.8, -3.3, -0.9], "optB88-vdW": [-4.5, -1.5, 0.7], "RPBE": [-6.4, -3.0, -0.6], "range": [2.3, 1.8, 1.6], "range_without_RPBE": [2.3, 1.8, 1.6]}}}, "in_rev-vdW-DF2": {"apart": {"IrO(EtCp)*": "Ir to 4 Ir; C to 1 Ir (×4)", "IrO*": "Ir to 4 Ir", "(EtCp)*": "C to 1 Ir (×5)"}, "along_the_path": {"before": {"eV_against_the_top_on_the_structures_mesh": -0.45, "parting_Ir1–C10_Å": 2.11, "bonded": "Ir to 4 Ir; C to 1 Ir (×4)"}, "top": {"eV_against_the_top_on_the_structures_mesh": 0.0, "parting_Ir1–C10_Å": 2.75, "bonded": "Ir to 4 Ir; C to 1 Ir (×3)"}, "after": {"eV_against_the_top_on_the_structures_mesh": -0.29, "parting_Ir1–C10_Å": 3.35, "bonded": "Ir to 4 Ir; C to 1 Ir (×2)"}}, "at_the_top": {"bonds_to_the_slab_Å": {"Ir1–Ir(s)": [2.48, 2.48, 2.64, 2.67], "C12–Ir(s)": [2.46], "C14–Ir(s)": [2.09], "C16–Ir(s)": [2.2]}, "own_bonds_Å": {"C2–C6": 1.52, "C6–C9": 1.5, "C9–C10": 1.4, "C10–C12": 1.45, "C12–C14": 1.48, "C9–C16": 1.46, "C14–C16": 1.5, "Ir1–O18": 1.73}, "bader_charge_e": -0.1, "bader_charges_e": {"Ir1": 0.54, "C2": 0.03, "C6": 0.05, "C9": -0.02, "C10": -0.07, "C12": -0.08, "C14": -0.1, "C16": -0.1, "O18": -0.68}, "work_function_eV": {"clean": 5.81, "with_it": 5.15}, "d_band_centre_of_the_bonded_atoms_when_clean_eV": -2.02, "largest_move_of_a_slab_atom_Å": 0.25, "wavenumbers_cm-1": "68i 35 63 79 94 100 124 149 159 175 210 231 246 322 356 433 574 592 625 736 752 793 839 853 874 887 901 920 959 979 1025 1041 1049 1125 1194 1232 1238 1278 1288 1347 1365 1384 1430 1445 1446 2866 2899 2919 2974 2990 2998 3018 3072 3137", "structure_Å": "Ir1 0.00 0.00 1.73; C2 -1.92 3.02 3.74; H3 -1.41 2.37 4.46; H4 -1.98 4.03 4.18; H5 -1.29 3.09 2.84; C6 -3.31 2.52 3.38; H7 -3.80 3.21 2.67; H8 -3.96 2.52 4.28; C9 -3.37 1.14 2.80; C10 -2.44 0.11 2.99; H11 -1.59 0.18 3.66; C12 -2.90 -1.12 2.38; H13 -2.58 -2.10 2.75; C14 -4.32 -0.89 2.02; H15 -5.07 -1.54 2.51; C16 -4.54 0.59 2.12; H17 -5.53 0.95 2.43; O18 0.52 0.00 3.37; Ir(s) -1.71 -1.36 0.24; Ir(s) -1.61 1.37 0.09; Ir(s) 1.12 -1.44 0.05; Ir(s) 1.14 1.42 0.03; Ir(s) -4.40 -1.38 -0.01; Ir(s) -4.39 1.34 0.05"}}, "notes_on_the_results": {"doubts": ["IrO(EtCp)* has a ring that lies on the slab, and holds its Ir by only one carbon, so it's well on the way to splitting."]}, "run_times": ["a search for a fragment's poses with the learned potential PET-MAD (98 atoms): 1,118 s on 16 vCPUs (Intel Xeon).", "a search for a step's saddles with the learned potential PET-MAD, 2 runs (98 atoms): 1,026 to 2,392 s each on 16 vCPUs (AMD EPYC, Intel Xeon).", "rev-vdW-DF2 search for a saddle and its ends in our DFT code, with the learned potential PET-MAD choosing the steps, 3 runs (98 atoms): 651 to 1,540 s each on 16 vCPUs (AMD EPYC, Intel Xeon).", "rev-vdW-DF2 relaxation of a slab in our DFT code (80 atoms): 58 s on 16 vCPUs (Intel Xeon).", "rev-vdW-DF2 single point on a slab in our DFT code, with a search for lower electronic states, 3 runs (80 to 98 atoms): 29 to 1,025 s each on 16 vCPUs (AMD EPYC, Intel Xeon).", "r²SCAN+rVV10 single point on a slab in our DFT code, with a search for lower electronic states, 2 runs (80 to 98 atoms): 193 to 286 s each on 16 vCPUs (AMD EPYC).", "optB88-vdW single point on a slab in our DFT code, with a search for lower electronic states, 2 runs (80 to 98 atoms): 49 to 69 s each on 16 vCPUs (AMD EPYC).", "RPBE single point on a slab in our DFT code, with a search for lower electronic states, 2 runs (80 to 98 atoms): 56 to 60 s each on 16 vCPUs (AMD EPYC).", "searches for saddles and their ends with a learned potential, and not DFT (98 atoms): 46 s on one shared H100.", "rev-vdW-DF2 force constants of an adsorbate by finite differences in our DFT code, 3 runs (98 atoms): 1,720 to 1,976 s each on 16 vCPUs (Intel Xeon)."]}